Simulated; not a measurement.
{"formula": "YAgS2", "space_group": "Pnma", "property": "spin–orbit splittings at the band edges", "method": {"name": "r²SCAN with spin–orbit coupling", "program": "dft", "known_error": "In our tests on 11 semiconductors with no atom heavier than tellurium, r²SCAN's split-off energies were typically 5% under the measured ones (in Carrier and Wei, arXiv:cond-mat/0403409), while its gaps are usually too narrow, and its spin splittings have had only one test against measurement (Sakano et al., arXiv:1205.3005)."}, "notes": ["The bands, and so the gap, were made self-consistent with spin–orbit coupling, with no atom moved.", "The crystal has an inversion, which with time reversal keeps every level twofold, so no band's spins are split.", "The remaining notes are on the crystal's structure and ground state.", "r²SCAN puts Cu's and Ag's filled d levels too high, so such a compound's gap is typically 0.6 to 1.1 eV too narrow, and can close."], "values": {"r²SCAN_gap_without_the_coupling_eV": 2.57, "r²SCAN_gap_with_the_coupling_eV": 2.56, "valence_top_at": "Γ", "conduction_bottom_at": "Γ", "valence_spin_splitting_meV": 0, "valence_spin_splitting_coefficient_α_eV_Å": 0, "conduction_spin_splitting_meV": 0, "conduction_spin_splitting_coefficient_α_eV_Å": 0}, "structure": {"cell": {"a": 13.459, "b": 4.059, "c": 6.684}, "sites": [["Ag", "4c", 0.0718, 0.25, 0.0792], ["Y", "4c", 0.363, 0.25, 0.0108], ["S", "4c", 0.0369, 0.25, 0.713], ["S", "4c", 0.2205, 0.25, 0.301]], "relaxed_in": "r²SCAN", "starting_structure": "a guess, made by putting other elements into another crystal's structure, and relaxing or resizing it with learned potentials"}, "ground_state": {"method": "r²SCAN", "program": "dft", "energy_above_hull_meV_per_atom": 0, "magnetic_order": "none"}, "notes_on_the_results": {"notes": ["Without the coupling, neither edge is a threefold level that lies clear of the other bands, so no split-off energy is given."]}, "run_times": {"this_property": ["r²SCAN+SOC single point with band energies (16 atoms, 24 k-points, with a search for the band edges over many further k-points): 21 s on 16 vCPUs (AMD EPYC)."]}}